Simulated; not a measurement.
{"formula": "Mg5InAl2", "space_group": "I4/mcm", "property": "Bader charges", "method": {"name": "r²SCAN, with Bader's analysis of the density", "program": "our DFT code", "known_error": "In our tests on over 100 crystals, our DFT code's and VASP's mean charges of an element differed by 0.01 e in the median, and by about 0.3 e at most, in perchlorates, where our DFT code's match a calculation with all the electrons."}, "notes": ["Sites are numbered by element in the order of the structure's list, and are given only where an element's atoms differ by 0.05 e or more.", "A Bader charge is not an oxidation state: in a salt it's usually smaller, and in an alloy it also counts how the atoms share the space.", "Our own script averages the atoms' charges, and gives any maximum of the density on a bond between two like atoms of a non-metal or metalloid to those atoms.", "Electrons between the atoms, as in an electride, count as an atom's unless the density has a maximum there."], "values": {"mean_charges_e": {"Mg": 1.39, "In": -2.67, "Al": -2.14}, "charges_of_unlike_sites_e": {"Mg1": 1.44, "Mg2": 1.38}, "mean_basin_volumes_Å3": {"Mg": 8.9, "In": 51.7, "Al": 39.3}}, "structure": {"cell": {"a": 7.209, "c": 13.446}, "sites": [["Mg", "4c", 0, 0, 0], ["Mg", "16l", 0.1629, 0.6629, 0.1502], ["In", "4a", 0, 0, 0.25], ["Al", "8h", 0.3718, 0.8718, 0]], "relaxed_in": "r²SCAN", "starting_structure": "a calculated one from the Alexandria database"}, "ground_state": {"method": "r²SCAN", "program": "our DFT code", "energy_above_hull_meV_per_atom": 83, "magnetic_order": "none"}, "run_times": {"this_property": ["Our DFT code, r²SCAN single point with Bader charges (16 atoms, 245 k-points): 33 s on 4 vCPUs (Intel Xeon)."]}}